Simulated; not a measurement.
{"step": "cyclo[CCCH2CH2CCHCH2CH]* → cyclo[CCCH2CH2CCCH2CH]* + H*", "face": "Ir(100)", "about": "Part of a network of reactions for the thermal atomic layer deposition of Ir on itself. The slab was cut from the crystal at rev-vdW-DF2's lattice (a = 3.859 Å), and is 7.7 Å thick, with its lowest 60% of atoms held. In rev-vdW-DF2 its surface energy is 22% above that of the lowest face that was tried, (111). In rev-vdW-DF2's tests of this slab with Cl, CO and an adatom, a finer k-mesh than the energies' moved an energy of adsorption by up to 0.009 eV (0.5%), a wider cell (where the site was the same) by 0.02 eV (0.9%), and more held layers by 0.06 eV (3.3%), where the percentages are of those energies' mean size. This face is as it was cut. A real clean Ir(100) takes on a denser, nearly hexagonal top layer, which many adsorbates undo, and which wasn't calculated.", "method": "Plane-wave PAW DFT in our DFT code. rev-vdW-DF2 made the structures and vibrations, from starts that learned potentials proposed, and r²SCAN+rVV10, optB88-vdW and RPBE are single points on those structures. optB88-vdW is close kin to rev-vdW-DF2, so their agreement shows little, and RPBE has no dispersion, so it binds large fragments too weakly. A star marks what is adsorbed. Each fragment is alone in its cell on a clean face, where a film that grows is crowded and rough. Energies are electronic, with no zero-point energy unless they say so. The slab is Ir80, with its lowest 48 atoms held, in a cell of 1.19 nm² by 25 Å, with a dipole correction. Its k-mesh is 2×2 shifted for structures and 3×3 shifted for energies, which are extrapolated from a Gaussian smearing of 0.2 eV. Each energy had a search for lower electronic states. rev-vdW-DF2's also tested for a magnet, and the other methods have spin only where it found one. Wavenumbers are with the slab held still, so by the reduced mass the stretch of a bond to one of its atoms is too low, by up to about half where that atom is much the lighter. Reactants and products are each at their lowest found, and apart, from runs that aren't among those timed here. Atoms count as bonded within 1.22 times the sum of their covalent radii plus 0.1 Å, and hollows of different stacking aren't told apart.", "search": "The learned potential PET-MAD began 18 scans and 40 guesses with the bonds half made, and refined the lowest, which it also tried at 24 other places. Another learned potential climbed from 32 copies of the lowest tops. DFT tried 2 of the lowest paths, and a lower one may exist. Moves between sites and conformers are taken to be faster than the step. One calculator jumped between all these structures, which is the likely cause of any warning on its trajectory's energy.", "known_errors": ["Against 15 barriers of small molecules on Ru, Rh, Ir and NiAl, derived from measurements (three are those of functionals that match molecular beams, one of them RPBE), the mean absolute error was 0.41 eV (46% of the mean size) in rev-vdW-DF2, 0.50 (55%) in r²SCAN+rVV10, 0.35 (39%) in optB88-vdW and 0.16 (18%) in RPBE. On average rev-vdW-DF2 put the 7 from the gas 0.56 eV (77%) too low, the 5 splittings on the surface 0.29 eV (31%) too low and the 3 recombinations 0.28 eV (22%) too high. In rev-vdW-DF2, 29 differences between them of over 0.2 eV (0.87 on average) were 58% off, and 86% had the right sign. So rev-vdW-DF2 missed our pass mark (0.2 eV and 25%, with differences under 50% off and 85% right in sign). RPBE met it. Trends between faces are barely tested. No measured case had a halogen, a precursor or a large ligand, or was on Mo or a silicide.", "A random 162 steps were searched again on PET-MAD alone, about three times as hard and from another seed. In rev-vdW-DF2 its top was over 0.1 eV lower (about 14% of a typical barrier) in 24, and that much higher in 11. Only 10 of the lower ones were converged saddles that lead to the products, and those were at most 0.5 eV lower.", "As a test of the program alone, VASP made r²SCAN+rVV10 single points on the same structures for 1099 steps of smaller fragments without spin. Its barriers differed from our DFT code's by a mean 0.004 eV (0.6% of their mean size), and by at most 0.03."], "outcome": "The top is a saddle that was converged on DFT's forces, with a negative curvature along its mode. DFT relaxations from its two sides gave the structures before and after it. Those could stop at 0.05 eV/Å, so either may be a shelf and no true minimum.", "top_above_the_reactants_eV": {"rev-vdW-DF2": 0.18, "r²SCAN+rVV10": 0.13, "optB88-vdW": 0.26, "RPBE": 0.23, "range": "0.13 eV, 65% of their mean size (0.13 eV without RPBE)"}, "reaction_energy_eV": {"rev-vdW-DF2": -0.57, "r²SCAN+rVV10": -0.67, "optB88-vdW": -0.48, "RPBE": -0.5, "range": "0.19 eV, 34% of their mean size (0.19 eV without RPBE)", "signs": "agree"}, "rates": {"about": "By transition-state theory, at kT/h over the highest in free energy of the top and the two sides, with no tunnelling, diffusion or count of equivalent paths. Where two fragments meet, a constant is per site, and is to be multiplied by both coverages. The adsorbate's atoms vibrate harmonically on a rigid slab, with imaginary modes and those under 50 cm⁻¹ raised to that, which understates the entropy of what is loosely bound.", "°C": [200, 300, 400], "forward": {"rev-vdW-DF2_zero_point_change_to_the_top_eV": -0.12, "rev-vdW-DF2_prefactor_over_the_top_at_300_°C_per_s": "7.0e+12", "log10_rate_constant_per_s": {"rev-vdW-DF2": [12.2, 12.4, 12.5], "r²SCAN+rVV10": [12.7, 12.7, 12.8], "optB88-vdW": [11.3, 11.6, 11.9], "RPBE": [11.7, 11.9, 12.1], "range": [1.4, 1.1, 0.9], "range_without_RPBE": [1.4, 1.1, 0.9]}}, "backward": {"rev-vdW-DF2_zero_point_change_to_the_top_eV": 0.0, "rev-vdW-DF2_prefactor_over_the_top_at_300_°C_per_s": "7.3e+12", "log10_rate_constant_per_s": {"rev-vdW-DF2": [4.9, 6.3, 7.3], "r²SCAN+rVV10": [4.2, 5.8, 6.9], "optB88-vdW": [4.9, 6.3, 7.3], "RPBE": [5.1, 6.5, 7.4], "range": [0.9, 0.7, 0.5], "range_without_RPBE": [0.7, 0.5, 0.4]}}}, "in_rev-vdW-DF2": {"apart": {"cyclo[CCCH2CH2CCHCH2CH]*": "C to 2 Ir (×3); C to 1 Ir (×2)", "cyclo[CCCH2CH2CCCH2CH]*": "C to 2 Ir (×4); C to 1 Ir", "H*": "H to 2 Ir"}, "along_the_path": {"before": {"eV_against_the_top_on_the_structures_mesh": -0.06, "parting_C10–H11_Å": 1.2, "bonded": "C to 2 Ir (×4); H to 1 Ir; C to 1 Ir"}, "top": {"eV_against_the_top_on_the_structures_mesh": 0.0, "parting_C10–H11_Å": 1.44, "bonded": "C to 2 Ir (×4); H to 1 Ir; C to 1 Ir"}, "after": {"eV_against_the_top_on_the_structures_mesh": -0.74, "parting_C10–H11_Å": 2.87, "bonded": "C to 2 Ir (×4); H to 2 Ir; C to 1 Ir"}}, "at_the_top": {"bonds_to_the_slab_Å": {"C1–Ir(s)": [2.07, 2.16], "C2–Ir(s)": [2.12, 2.12], "C9–Ir(s)": [2.1, 2.12], "C10–Ir(s)": [2.17, 2.21], "H11–Ir(s)": [1.68], "C15–Ir(s)": [2.17]}, "own_bonds_Å": {"C1–C2": 1.46, "C2–C3": 1.53, "C3–C6": 1.59, "C6–C9": 1.53, "C9–C10": 1.48, "C10–C12": 1.54, "C1–C15": 1.44, "C12–C15": 1.53}, "bader_charge_e": -0.59, "bader_charges_e": {"C1": -0.22, "C2": -0.21, "C3": 0.04, "C6": 0.04, "C9": -0.21, "C10": -0.2, "C12": 0.06, "C15": -0.07}, "work_function_eV": {"clean": 5.81, "with_it": 4.76}, "d_band_centre_of_the_bonded_atoms_when_clean_eV": -2.02, "largest_move_of_a_slab_atom_Å": 0.21, "wavenumbers_cm-1": "677i 168 205 220 258 289 321 351 394 406 433 458 576 580 625 666 678 701 784 818 825 847 861 929 967 991 1029 1051 1085 1145 1169 1185 1221 1233 1262 1263 1322 1409 1415 1433 1861 2917 2931 2935 2990 2999 3005 3051", "structure_Å": "C1 0.00 0.00 1.55; C2 -1.46 0.12 1.58; C3 -2.14 0.65 2.84; H4 -1.57 0.35 3.73; H5 -3.15 0.21 2.93; C6 -2.30 2.23 2.77; H7 -3.37 2.47 2.64; H8 -1.98 2.69 3.72; C9 -1.53 2.79 1.58; C10 -0.05 2.83 1.66; H11 0.43 4.19 1.79; C12 0.67 2.16 2.84; H13 0.08 2.13 3.77; H14 1.62 2.67 3.05; C15 1.00 0.80 2.22; H16 1.96 0.34 2.47; Ir(s) 0.77 1.48 0.18; Ir(s) 0.66 -1.29 0.08; Ir(s) -2.03 1.44 0.03; Ir(s) -2.08 -1.25 0.09; Ir(s) -2.09 4.15 0.09; Ir(s) 0.69 4.24 0.13"}}, "run_times": ["a search for a fragment's poses with the learned potential PET-MAD (96 atoms): 604 s on 16 vCPUs (AMD EPYC).", "a search for a step's saddles with the learned potential PET-MAD (96 atoms): 403 s on 16 vCPUs (AMD EPYC).", "rev-vdW-DF2 search for a saddle and its ends in our DFT code, with the learned potential PET-MAD choosing the steps (96 atoms): 1,203 s on 16 vCPUs (Intel Xeon).", "rev-vdW-DF2 relaxation of a slab in our DFT code (80 atoms): 58 s on 16 vCPUs (Intel Xeon).", "rev-vdW-DF2 single point on a slab in our DFT code, with a search for lower electronic states, 3 runs (80 to 96 atoms): 29 to 800 s each on 16 vCPUs (AMD EPYC, Intel Xeon).", "r²SCAN+rVV10 single point on a slab in our DFT code, with a search for lower electronic states, 2 runs (80 to 96 atoms): 193 to 293 s each on 16 vCPUs (AMD EPYC, Intel Xeon).", "optB88-vdW single point on a slab in our DFT code, with a search for lower electronic states, 2 runs (80 to 96 atoms): 49 to 55 s each on 16 vCPUs (AMD EPYC).", "RPBE single point on a slab in our DFT code, with a search for lower electronic states, 2 runs (80 to 96 atoms): 52 to 56 s each on 16 vCPUs (AMD EPYC).", "searches for saddles and their ends with a learned potential, and not DFT (96 atoms): 21 s on one shared H100.", "rev-vdW-DF2 force constants of an adsorbate by finite differences in our DFT code, 3 runs (96 atoms): 794 to 1,562 s each on 16 vCPUs (AMD EPYC, Intel Xeon)."]}